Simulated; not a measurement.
{"material": "PdH on O-terminated diamond(110)", "family": "contacts to diamond", "design": {"semiconductor": "diamond", "face": "(110)", "contact": "PdH", "termination": "O"}, "name": "PdH on O-terminated diamond(110)", "semiconductor": "diamond", "semiconductor_face": "(110)", "contact": "PdH", "contact_structure": "relaxed from COD 1539199", "contact_space_group": "Fm-3m", "spin": "none, so any magnetic order is left out", "terminating_element": "O", "segregated_element": null, "method": "Periodic cells of alternating semiconductor and contact, each with two interfaces and its own orientation of the contact, which takes the strain. The learned potential PET-MAD chose each cell's endings and arrangement. Our DFT code then relaxed all but the semiconductor's middle in r²SCAN (PAW, 480 eV). A barrier joins r²SCAN's Fermi level to the bulk's HSE06 band edges through the electrostatic potential in that middle, with spin–orbit coupling in the valence edge. It and the interface energy are means of the cell's two interfaces. The interface energy is against the bulk semiconductor and the strained contact, whose strain energy is the learned potential's, at the chemical potentials given, which are in the middle of any range that is left free, and against the pure element for any added atoms. That with no reservoir has each cell at the potentials that favour it least, of those that the two crystals allow. A relaxation has settled once its forces are under 0.12 eV/Å and the next step promises under 0.03 eV, or once they are under 0.35 eV/Å and two steps have gained under 0.03 eV.", "check_against_measurements": {"summary": "This method failed its comparison with measurements on such contacts. Against published hole barriers of 38 contacts on bare or terminated diamond, it was 0.62 eV off (root mean square), and 0.31 eV too high on average. The difference between two contacts or terminations was 0.66 eV off, which ties with the 0.67 eV of predicting none. Compounds and interface energies are unchecked. That comparison came before terminated faces were made to keep their order, and a rerun of most of those cases was no better. The calculated gap is 5.30 eV, against a measured 5.47 (as quoted by Baumann and Nemanich, Journal of Applied Physics 83, 2072, 1998). So these values are this method's, and aren't known to be a real contact's.", "properties": {}}, "notes": ["with one cell, the barrier is that of the arrangement found, and another search could give a different one", "every interface is clean and at 0 K; the search lets the outer 3 to 4 Å of each crystal mix, which for a reactive metal can take up most or all of the contact, as that may be only 11 Å thick", "the search is short and can miss the lowest arrangement, and the barriers have no image lowering or band bending", "the k-mesh is shifted to leave out the zone's centre, so states at a band's very edge aren't sampled; a negative barrier means that the Fermi level lies in the band, and its size is rough", "VASP supplied the band edges' small steps from the k-mesh to the true extrema, and the spin–orbit shift", "each face has one terminating atom for each of its outer atoms, and the search favoured arrangements that keep that layer on it under the contact"], "electron_barrier_eV": 4.25, "hole_barrier_eV": 1.05, "hse06_band_gap_eV": 5.3, "interface_energy_J_per_m2": 0.02, "interface_energy_with_no_reservoir_J_per_m2": 0.09, "values_are": "means over the cells", "cells_without_a_result": 0, "barrier_standard_error_eV": 0.52, "barrier_standard_error_is": "from the 0.52 eV by which such a contact's cells usually scatter", "chemical_potentials_against_the_elements_eV": {"C": 0.0, "Pd": -0.07, "H": -0.07}, "cells": [{"contact_face": "(111)", "contact_strains_percent": [0.3, -1.8], "area_angstrom2": 35.9, "formula": "C96H30O16Pd25", "electron_barrier_eV": 4.25, "hole_barrier_eV": 1.05, "interface_energy_J_per_m2": 0.02, "rough_electron_barriers_at_the_semiconductors_upper_and_lower_faces_from_the_field_in_its_middle_eV": [4.18, 4.32], "k_mesh": [6, 4, 1], "largest_force_eV_per_angstrom": 0.303, "relaxation_settled": true, "thickest_mixed_layer_angstrom": 0.0, "contact_atoms": 55, "contact_atoms_over_3.6_angstrom_from_the_semiconductors": 45, "structure_from_the_learned_potential": {"lattice_angstrom": [[-5.035, 0.0, 0.0], [-2.518, -7.121, 0.0], [2.499, 0.504, 31.966]], "species": ["H", "Pd", "Pd", "Pd", "Pd", "Pd", "H", "H", "H", "H", "H", "H", "H", "H", "H", "O", "O", "O", "O", "O", "O", "O", "O", "C", "C", "C", "C", "C", "C", "C", "C", "C", "C", "C", "C", "C", "C", "C", "C", "C", "C", "C", "C", "C", "C", "C", "C", "C", "C", "C", "C", "C", "C", "C", "C", "C", "C", "C", "C", "C", "C", "C", "C", "C", "C", "C", "C", "C", "C", "C", "C", "C", "C", "C", "C", "C", "C", "C", "C", "C", "C", "C", "C", "C", "C", "C", "C", "C", "C", "C", "C", "C", "C", "C", "C", "C", "C", "C", "C", "C", "C", "C", "C", "C", "C", "C", "C", "C", "C", "C", "C", "C", "C", "C", "C", "C", "C", "C", "C", "O", "O", "O", "O", "O", "O", "O", "O", "H", "H", "H", "H", "H", "H", "H", "H", "H", "Pd", "Pd", "Pd", "Pd", "Pd", "H", "Pd", "Pd", "Pd", "Pd", "Pd", "H", "H", "H", "H", "H", "Pd", "Pd", "Pd", "Pd", "Pd", "H", "H", "H", "H", "H", "Pd", "Pd", "Pd", "Pd", "Pd"], "cartesian_positions_angstrom": [[-0.91, -0.916, -12.246], [-4.429, -6.606, -11.365], [-4.419, -3.753, -11.349], [-1.908, -2.297, -11.332], [-1.907, -5.167, -11.317], [-4.431, -0.897, -11.238], [-6.093, -3.726, -10.695], [-3.587, -5.192, -10.678], [-3.54, -2.377, -10.649], [-6.05, -6.557, -10.642], [-4.481, -5.308, -8.666], [-1.792, -0.923, -8.674], [-6.255, -3.979, -8.408], [-5.053, -2.27, -8.4], [-3.14, -3.122, -8.274], [-5.209, -4.145, -8.252], [-1.072, -2.103, -8.248], [-2.515, -0.416, -8.225], [-3.778, -5.831, -8.206], [-3.848, -2.265, -8.127], [-2.442, -3.976, -8.139], [-4.807, -0.152, -8.008], [-6.515, -6.087, -8.001], [-1.174, -1.69, -6.933], [-2.468, -0.898, -6.938], [-5.113, -4.542, -6.932], [-3.821, -5.338, -6.93], [-3.736, -1.757, -6.865], [-2.552, -4.476, -6.87], [-4.936, -0.834, -6.795], [-6.387, -5.399, -6.792], [-1.241, -2.67, -5.701], [-5.054, -3.564, -5.704], [-3.781, -6.239, -5.67], [-5.026, -7.111, -5.674], [-3.777, -2.688, -5.668], [-2.52, -3.544, -5.675], [-7.542, -7.105, -5.596], [-6.301, -6.247, -5.593], [-5.036, -4.445, -4.416], [-2.513, -0.898, -4.417], [-3.777, -5.332, -4.414], [-1.255, -1.785, -4.412], [-3.778, -1.787, -4.402], [-2.512, -4.441, -4.403], [-5.038, -0.896, -4.381], [-6.287, -5.334, -4.38], [-5.036, -3.561, -3.147], [-6.294, -6.231, -3.147], [-2.518, -3.561, -3.147], [-3.777, -6.231, -3.147], [-2.518, 0.0, -3.147], [-3.777, -2.67, -3.147], [0.0, 0.0, -3.147], [-1.259, -2.67, -3.147], [-3.777, -1.78, -1.888], [-5.036, -4.451, -1.888], [-1.259, -1.78, -1.888], [-2.518, -4.451, -1.888], [-3.777, -5.341, -1.888], [-2.518, -0.89, -1.888], [-6.294, -5.341, -1.888], [-5.036, -0.89, -1.888], [-2.518, 0.0, -0.629], [-3.777, -2.67, -0.629], [0.0, 0.0, -0.629], [-1.259, -2.67, -0.629], [-2.518, -3.561, -0.629], [-3.777, -6.231, -0.629], [-5.036, -3.561, -0.629], [-6.294, -6.231, -0.629], [-3.777, -5.341, 0.629], [-2.518, -0.89, 0.629], [-6.294, -5.341, 0.629], [-5.036, -0.89, 0.629], [-1.259, -1.78, 0.629], [-2.518, -4.451, 0.629], [-3.777, -1.78, 0.629], [-5.036, -4.451, 0.629], [-2.518, -3.561, 1.888], [-3.777, -6.231, 1.888], [-5.036, -3.561, 1.888], [-6.294, -6.231, 1.888], [0.0, 0.0, 1.888], [-1.259, -2.67, 1.888], [-2.518, 0.0, 1.888], [-3.777, -2.67, 1.888], [-1.259, -1.78, 3.147], [-2.518, -4.451, 3.147], [-3.777, -1.78, 3.147], [-5.036, -4.451, 3.147], [-6.294, -5.341, 3.147], [-5.036, -0.89, 3.147], [-3.777, -5.341, 3.147], [-2.518, -0.89, 3.147], [-1.266, -2.678, 4.379], [-2.513, -7.114, 4.384], [-5.04, -3.568, 4.402], [-2.516, -3.569, 4.413], [-3.772, -6.218, 4.408], [-6.296, -6.222, 4.413], [-3.774, -2.681, 4.412], [-5.036, -7.11, 4.412], [-1.252, -1.763, 5.592], [-5.042, -0.904, 5.596], [-5.036, -4.47, 5.665], [-3.772, -1.772, 5.667], [-2.528, -0.9, 5.666], [-3.779, -5.323, 5.685], [-2.503, -4.453, 5.7], [-6.312, -5.341, 5.699], [-1.169, -2.623, 6.785], [-0.082, -0.058, 6.798], [-5.002, -3.545, 6.862], [-3.809, -6.259, 6.889], [-5.078, -7.107, 6.908], [-2.441, -3.474, 6.93], [-3.746, -2.69, 6.929], [-6.375, -6.317, 6.941], [-1.052, -1.939, 7.998], [-5.214, -0.77, 8.012], [-5.13, -4.065, 8.103], [-3.714, -5.78, 8.181], [-2.541, -0.462, 8.203], [-2.367, -3.888, 8.228], [-3.808, -2.304, 8.237], [-6.457, -5.934, 8.255], [-4.43, -4.852, 8.277], [-6.388, -4.052, 8.386], [-3.179, -1.544, 8.389], [-2.4, -5.739, 8.448], [-4.452, -6.961, 8.687], [-1.301, -1.802, 10.65], [-3.823, -0.429, 10.681], [-3.789, -3.245, 10.692], [-6.335, -4.662, 10.701], [-5.472, -6.097, 11.321], [-5.476, -3.227, 11.315], [-0.448, -0.379, 11.32], [-2.966, -4.677, 11.338], [-2.953, -1.823, 11.371], [-3.858, -6.096, 12.219], [-2.075, -0.388, 13.648], [-7.114, -6.087, 13.649], [-4.596, -4.662, 13.64], [-2.072, -3.241, 13.644], [-4.6, -1.816, 13.637], [-5.603, -6.142, 14.721], [-2.954, -4.646, 14.617], [-5.464, -3.241, 14.536], [-2.992, -1.899, 14.574], [-0.428, -0.426, 14.618], [-1.182, -1.803, 15.988], [-3.704, -0.378, 15.976], [-3.704, -6.082, 15.999], [-6.214, -4.659, 15.989], [-3.695, -3.231, 15.98], [-1.8, -0.421, 17.222], [-6.972, -6.118, 17.429], [-4.447, -4.644, 17.411], [-1.913, -3.308, 17.414], [-4.462, -1.851, 17.414], [-5.322, -3.25, 18.331], [-2.807, -1.808, 18.335], [-0.306, -0.398, 18.335], [-5.319, -6.096, 18.343], [-2.812, -4.659, 18.327]]}, "structure_relaxed_in_r2scan": {"lattice_angstrom": [[-5.035, 0.0, 0.0], [-2.518, -7.121, 0.0], [2.33, 0.506, 32.366]], "species": ["H", "Pd", "Pd", "Pd", "Pd", "Pd", "H", "H", "H", "H", "H", "H", "H", "H", "H", "O", "O", "O", "O", "O", "O", "O", "O", "C", "C", "C", "C", "C", "C", "C", "C", "C", "C", "C", "C", "C", "C", "C", "C", "C", "C", "C", "C", "C", "C", "C", "C", "C", "C", "C", "C", "C", "C", "C", "C", "C", "C", "C", "C", "C", "C", "C", "C", "C", "C", "C", "C", "C", "C", "C", "C", "C", "C", "C", "C", "C", "C", "C", "C", "C", "C", "C", "C", "C", "C", "C", "C", "C", "C", "C", "C", "C", "C", "C", "C", "C", "C", "C", "C", "C", "C", "C", "C", "C", "C", "C", "C", "C", "C", "C", "C", "C", "C", "C", "C", "C", "C", "C", "C", "O", "O", "O", "O", "O", "O", "O", "O", "H", "H", "H", "H", "H", "H", "H", "H", "H", "Pd", "Pd", "Pd", "Pd", "Pd", "H", "Pd", "Pd", "Pd", "Pd", "Pd", "H", "H", "H", "H", "H", "Pd", "Pd", "Pd", "Pd", "Pd", "H", "H", "H", "H", "H", "Pd", "Pd", "Pd", "Pd", "Pd"], "cartesian_positions_angstrom": [[-0.987, -0.865, -12.043], [-4.373, -6.524, -11.581], [-4.346, -3.715, -11.579], [-1.853, -2.33, -11.586], [-1.833, -5.143, -11.57], [-4.313, -0.865, -11.555], [-6.002, -3.744, -10.921], [-3.485, -5.119, -10.904], [-3.498, -2.312, -10.889], [-6.018, -6.548, -10.87], [-4.516, -5.282, -8.66], [-1.775, -0.946, -8.656], [-6.25, -3.98, -8.425], [-5.065, -2.262, -8.44], [-3.138, -3.116, -8.289], [-5.198, -4.137, -8.258], [-1.081, -2.094, -8.276], [-2.495, -0.39, -8.215], [-3.797, -5.835, -8.215], [-3.836, -2.243, -8.155], [-2.452, -3.988, -8.152], [-4.805, -0.142, -8.014], [-6.528, -6.097, -8.004], [-1.168, -1.693, -6.945], [-2.465, -0.889, -6.918], [-5.122, -4.538, -6.929], [-3.825, -5.339, -6.918], [-3.734, -1.747, -6.878], [-2.557, -4.481, -6.874], [-4.936, -0.834, -6.796], [-6.393, -5.396, -6.792], [-1.239, -2.661, -5.713], [-5.053, -3.559, -5.709], [-3.786, -6.241, -5.665], [-5.024, -7.108, -5.663], [-3.774, -2.686, -5.683], [-2.517, -3.539, -5.683], [-7.546, -7.104, -5.597], [-6.302, -6.249, -5.594], [-5.038, -4.445, -4.418], [-2.512, -0.902, -4.415], [-3.779, -5.329, -4.415], [-1.254, -1.784, -4.416], [-3.776, -1.789, -4.406], [-2.515, -4.438, -4.407], [-5.036, -0.896, -4.382], [-6.291, -5.334, -4.381], [-5.036, -3.561, -3.147], [-6.294, -6.231, -3.147], [-2.518, -3.561, -3.147], [-3.777, -6.231, -3.147], [-2.518, 0.0, -3.147], [-3.777, -2.67, -3.147], [0.0, 0.0, -3.147], [-1.259, -2.67, -3.147], [-3.777, -1.78, -1.888], [-5.036, -4.451, -1.888], [-1.259, -1.78, -1.888], [-2.518, -4.451, -1.888], [-3.777, -5.341, -1.888], [-2.518, -0.89, -1.888], [-6.294, -5.341, -1.888], [-5.036, -0.89, -1.888], [-2.518, 0.0, -0.629], [-3.777, -2.67, -0.629], [0.0, 0.0, -0.629], [-1.259, -2.67, -0.629], [-2.518, -3.561, -0.629], [-3.777, -6.231, -0.629], [-5.036, -3.561, -0.629], [-6.294, -6.231, -0.629], [-3.777, -5.341, 0.629], [-2.518, -0.89, 0.629], [-6.294, -5.341, 0.629], [-5.036, -0.89, 0.629], [-1.259, -1.78, 0.629], [-2.518, -4.451, 0.629], [-3.777, -1.78, 0.629], [-5.036, -4.451, 0.629], [-2.518, -3.561, 1.888], [-3.777, -6.231, 1.888], [-5.036, -3.561, 1.888], [-6.294, -6.231, 1.888], [0.0, 0.0, 1.888], [-1.259, -2.67, 1.888], [-2.518, 0.0, 1.888], [-3.777, -2.67, 1.888], [-1.259, -1.78, 3.147], [-2.518, -4.451, 3.147], [-3.777, -1.78, 3.147], [-5.036, -4.451, 3.147], [-6.294, -5.341, 3.147], [-5.036, -0.89, 3.147], [-3.777, -5.341, 3.147], [-2.518, -0.89, 3.147], [-1.262, -2.678, 4.381], [-2.513, -7.114, 4.381], [-5.036, -3.569, 4.408], [-2.517, -3.565, 4.412], [-3.776, -6.222, 4.413], [-6.293, -6.228, 4.409], [-3.774, -2.679, 4.414], [-5.036, -7.116, 4.419], [-1.25, -1.769, 5.596], [-5.045, -0.903, 5.594], [-5.036, -4.472, 5.68], [-3.771, -1.768, 5.67], [-2.527, -0.904, 5.678], [-3.778, -5.322, 5.692], [-2.502, -4.45, 5.7], [-6.315, -5.343, 5.69], [-1.167, -2.624, 6.796], [-0.088, -0.055, 6.798], [-4.999, -3.532, 6.881], [-3.814, -6.262, 6.892], [-5.093, -7.099, 6.918], [-2.443, -3.479, 6.922], [-3.732, -2.686, 6.923], [-6.383, -6.303, 6.918], [-1.09, -1.898, 7.99], [-5.188, -0.802, 7.992], [-5.121, -4.018, 8.151], [-3.72, -5.787, 8.192], [-2.594, -0.4, 8.247], [-2.396, -3.9, 8.246], [-3.746, -2.295, 8.253], [-6.457, -5.85, 8.211], [-4.461, -4.804, 8.318], [-6.418, -3.994, 8.442], [-3.108, -1.534, 8.424], [-2.42, -5.778, 8.441], [-4.475, -6.851, 8.675], [-1.286, -1.867, 10.813], [-3.787, -0.442, 10.8], [-3.793, -3.228, 10.805], [-6.302, -4.673, 10.822], [-5.497, -6.124, 11.488], [-5.443, -3.268, 11.478], [-0.396, -0.465, 11.495], [-2.915, -4.646, 11.489], [-2.93, -1.844, 11.495], [-3.786, -6.112, 11.901], [-2.086, -0.387, 13.792], [-7.113, -6.084, 13.796], [-4.596, -4.667, 13.785], [-2.064, -3.234, 13.801], [-4.58, -1.818, 13.796], [-5.696, -6.099, 15.091], [-2.971, -4.659, 14.662], [-5.434, -3.29, 14.642], [-2.957, -1.866, 14.73], [-0.484, -0.485, 14.638], [-1.213, -1.801, 16.135], [-3.725, -0.384, 16.14], [-3.736, -6.073, 16.143], [-6.238, -4.664, 16.134], [-3.722, -3.229, 16.132], [-1.767, -0.373, 17.149], [-6.997, -6.03, 17.666], [-4.521, -4.674, 17.542], [-2.035, -3.184, 17.626], [-4.479, -1.833, 17.621], [-5.392, -3.244, 18.463], [-2.864, -1.806, 18.487], [-0.361, -0.39, 18.484], [-5.38, -6.086, 18.494], [-2.881, -4.653, 18.476]]}}], "notes_on_the_results": {"notes": ["the search could add or remove atoms at the chemical potentials given, as if from a reservoir, and the interface energy includes what that gained; had the two crystals been their only source, with pure elements left over, the same cells would give 0.09 J/m², or less if those elements reacted in turn"]}, "run_times": ["structure search with the learned potential PET-MAD, 3 runs (134 to 171 atoms): 814 to 1,049 s each on 16 vCPUs (Intel Xeon).", "r²SCAN relaxation in our DFT code (167 atoms): 505 s on 16 vCPUs (Intel Xeon).", "r²SCAN single point in our DFT code (167 atoms): 352 s on 16 vCPUs (Intel Xeon)."]}